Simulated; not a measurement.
{"formula": "SrMg5Si3", "space_group": "Cmcm", "property": "Bader charges", "method": {"name": "r²SCAN, with Bader's analysis of the density", "program": "our DFT code", "known_error": "In our tests on over 100 crystals, our DFT code's and VASP's mean charges of an element differed by 0.01 e in the median, and by about 0.3 e at most, in perchlorates, where our DFT code's match a calculation with all the electrons."}, "notes": ["A Bader charge is not an oxidation state: in a salt it's usually smaller, and in an alloy it also counts how the atoms share the space.", "Our own script averages the atoms' charges, and gives any maximum of the density on a bond between two like atoms of a non-metal or metalloid to those atoms.", "Electrons between the atoms, as in an electride, count as an atom's unless the density has a maximum there."], "caution": "The crystal's structure or ground state is in some doubt; see the notes after the results.", "structure": {"cell": {"a": 4.392, "b": 14.542, "c": 12.756}, "sites": [["Sr", "4c", 0, 0.1438, 0.25], ["Mg", "4a", 0, 0, 0], ["Mg", "8f", 0, 0.1943, 0.5648], ["Mg", "8f", 0, 0.4494, 0.1394], ["Si", "4c", 0, 0.9066, 0.25], ["Si", "8f", 0, 0.3765, 0.5541]], "relaxed_in": "r²SCAN", "starting_structure": "a calculated one from the Alexandria database"}, "values": {"mean_charges_e": {"Sr": 1.43, "Mg": 1.52, "Si": -3.02}, "mean_basin_volumes_Å3": {"Sr": 22.5, "Mg": 7.1, "Si": 48.5}}, "ground_state": {"method": "r²SCAN", "program": "our DFT code", "energy_above_hull_meV_per_atom": 65, "magnetic_order": "none"}, "notes_on_the_results": {"notes": ["The remaining notes are on the crystal's structure and ground state.", "The ground state's bands, in r²SCAN, touch or overlap only slightly, and that functional can close a real gap."]}, "run_times": {"this_property": ["Our DFT code, r²SCAN single point with Bader charges (18 atoms, 240 k-points): 15 s on 16 vCPUs (AMD EPYC)."]}}